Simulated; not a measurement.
{"formula": "YMnGe3", "space_group": "P6_3/mmc", "property": "relaxed structure and formation energy", "method": {"name": "r²SCAN", "program": "dft", "known_error": "On magnetic metals in our tests, it missed measured formation enthalpies by 0.08 eV per atom and volumes by 2% on average. Its competing phases and elements may have used any of our builds. Put on one zero, their energies agreed within 0.13 meV per atom in nine of ten, but about one magnetic run in fifty ended in another state."}, "notes": ["A learned potential took the relaxation's first steps, and DFT finished it. No distortion of lower symmetry was looked for, except any that an order of spins or orbitals brings, so the crystal may be unstable against one.", "The hull is built from a list of measured and predicted phases of these elements, in the same method. Most of those were relaxed by a learned potential and then loosely by DFT, which in a few left the potential's cell as it was.", "In our tests the cohesive energies of 22 transition metals missed by 0.4 eV per atom on average, and a compound carries its elements' errors in proportion.", "The states at the Fermi level are averaged over about 0.1 eV.", "The formation energy is relative to hcp Y (ferromagnetic in r²SCAN, unlike the real metal; the moments lower that metal by about 40 meV per Y atom), antiferromagnetic δ-Mn (lower in r²SCAN than its usual form) and diamond Ge.", "r²SCAN can give a metal moments that are too large, or that the real one lacks, and can choose the wrong order."], "values": {"formation_energy_eV_per_atom": -0.387, "energy_above_hull_meV_per_atom": 116, "cohesive_energy_eV_per_atom": 4.18, "band_gap_eV": 0.0, "states_at_fermi_level_per_eV_per_atom": 0.41, "unenhanced_sommerfeld_coefficient_mJ_per_K2_per_mol_of_atoms": 0.96, "density_g_per_cm3": 6.42, "volume_Å3_per_atom": 18.7, "magnetic_order": "ferromagnetic", "kind_of_order_is_decided_in_this_method": true, "net_moment_μB_per_formula_unit": 3.01, "dimensions_of_bonding": 3, "is_polar": false, "nearest_neighbours_Å": {"Mn–Ge": 2.52, "Y–Ge": 3.07}, "neighbours": {"Y": "12 Ge (6 at 3.07 and 6 at 3.24 Å) [distorted anticuboctahedron]", "Mn": "6 Ge at 2.52 Å and 2 Mn at 2.89 Å", "Ge": "2 Mn at 2.52 Å, 2 Ge at 2.53 Å and 4 Y (2 at 3.07 and 2 at 3.24 Å)"}, "shortest_distances_of_other_pairs_Å": {"Y–Mn": 3.81}, "lowest_mixture_of_other_formulas": [{"formula": "Y3MnGe6", "space_group": "Cmcm", "share_of_atoms": 0.4, "formation_energy_eV_per_atom": -0.669, "structure_is_from": "our own calculations"}, {"formula": "YMn2Ge2", "space_group": "I4/mmm", "share_of_atoms": 0.4, "formation_energy_eV_per_atom": -0.588, "structure_is_from": "the Materials Project"}, {"formula": "Ge", "share_of_atoms": 0.2}], "energy_above_that_mixture_meV_per_atom": 116}, "structure": {"cell": {"a": 6.108, "c": 5.788}, "sites": [["Y", "2c", "1/3", "2/3", 0.25], ["Mn", "2a", 0, 0, 0], ["Ge", "6h", 0.8047, 0.6094, 0.25]], "relaxed_in": "r²SCAN", "before_relaxation": {"source": "a calculated one from the Alexandria database", "space_group": "P6_3/mmc", "cell": {"a": 6.099, "c": 5.608}, "sites": [["Y", "2c", "1/3", "2/3", 0.25], ["Mn", "2a", 0, 0, 0], ["Ge", "6h", 0.8078, 0.6156, 0.25]]}}, "notes_on_the_results": {"notes": ["Another structure of this formula, one built by analogy with a form of YNiGe₃, in space group Cmmm, lies 15 meV per atom above the crystal."]}, "run_times": {"relaxation_and_ground_state": ["The learned potential PET-OMat, first guess at the structure, which DFT may not use (10 atoms): 7 s on 4 vCPUs (Intel Xeon).", "r²SCAN single point, 7 runs (spin-polarised): from 18 s (10 atoms, 4×4×4 k-mesh) to 72 s (20 atoms, 108 k-points, light settings) on 4 vCPUs (Intel Xeon), summing to 3.8 min.", "r²SCAN single point, 8 runs (spin-polarised): from 20 s (20 atoms, 108 k-points, light settings) to 91 s (40 atoms, 140 k-points) on 16 vCPUs (Intel Xeon), summing to 6.6 min.", "r²SCAN relaxation, 6 runs (spin-polarised): from 13 s (10 atoms, 252 k-points, 6 steps) to 90 s (40 atoms, 48 k-points, 8 steps) on 16 vCPUs (Intel Xeon), summing to 4.0 min.", "r²SCAN single point with band energies (10 atoms, 576 k-points, bands at 132 k-points, spin-polarised): 20 s on 16 vCPUs (Intel Xeon).", "Together these used 3.2 vCPU-hours."]}}